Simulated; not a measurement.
{"formula": "BaHgSe2", "space_group": "Pmc2_1", "property": "the gap, split-off energies, and Rashba and valley splittings of an insulator", "method": {"name": "a study of the band edges with spin–orbit coupling, starting from the crystal as relaxed in r²SCAN+rVV10", "program": "dft", "settings": {"functional": "r2SCAN"}, "run_in": "r²SCAN with spin–orbit coupling", "as_run": ["The DFT code calculated the crystal again in r²SCAN with spin–orbit coupling, self-consistently and with no atom moved."], "in_general": "The DFT code finds the band edges self-consistently with spin–orbit coupling, on the ground state's structure. A Rashba or other linear coefficient is half the slope at which the spins' branches part, from where time reversal joins them. In r²SCAN, split-off energies lie typically 5% under the measurements in Carrier and Wei (arXiv:cond-mat/0403409). One giant Rashba splitting matches Sakano's photoemission (arXiv:1205.3005). The gaps are too narrow. The DFT code gives the levels and spins. Our own scripts take their differences and slopes, and take the crystal field out of a split-off energy by Hopfield's model."}, "notes": ["The DFT code calculated the crystal again in r²SCAN with spin–orbit coupling, self-consistently and with no atom moved."], "structure": {"cell": {"a": 4.374, "b": 14.906, "c": 7.608}, "sites": [["Ba", "2a", 0, 0.1012, 0], ["Ba", "2a", 0, 0.3916, 0.3201], ["Hg", "2b", 0.5, 0.1433, 0.5066], ["Hg", "2b", 0.5, 0.3515, 0.8395], ["Se", "2a", 0, 0.2263, 0.621], ["Se", "2b", 0.5, 0.0164, 0.2755], ["Se", "2b", 0.5, 0.2603, 0.1116], ["Se", "2b", 0.5, 0.4701, 0.6113]], "relaxed_in": "r²SCAN+rVV10", "starting_structure": "a measured one from the Crystallography Open Database"}, "values": {"band_gap_with_spin–orbit_coupling_in_r²SCAN_in_eV": 1.1, "split-off_energy_of_the_valence_edge_in_r²SCAN_in_eV": null, "spin_splitting_at_the_valence_edge_in_r²SCAN_in_meV": 73, "linear_coefficient_of_the_valence_edge's_spin_splitting_in_r²SCAN_in_eV_Å": 0.52, "share_of_Rashba's_pattern_in_the_valence_edge's_spins_in_r²SCAN_in_%": 58, "share_of_the_valence_edge's_spins_on_one_axis_in_r²SCAN_in_%": 99, "overall_share_of_the_valence_edge's_spins_on_one_axis_in_r²SCAN_in_%": 98, "split-off_energy_of_the_conduction_edge_in_r²SCAN_in_eV": null, "spin_splitting_at_the_conduction_edge_in_r²SCAN_in_meV": 0, "linear_coefficient_of_the_conduction_edge's_spin_splitting_in_r²SCAN_in_eV_Å": 0.11, "share_of_Rashba's_pattern_in_the_conduction_edge's_spins_in_r²SCAN_in_%": 12, "share_of_the_conduction_edge's_spins_on_one_axis_in_r²SCAN_in_%": 82, "overall_share_of_the_conduction_edge's_spins_on_one_axis_in_r²SCAN_in_%": 82, "valley_splitting_of_the_valence_edge_in_r²SCAN_in_meV": 0}, "notes_on_the_results": {"notes": ["Band gap with the coupling: 1.10 eV, indirect, from a point near k = (0.06, 0, 0) to the zone-boundary point k = (0, 0.5, 0), against 1.18 eV without it. At the conduction edge's k-point the direct gap is only 44 meV wider. Here k is in the reciprocal axes of the conventional cell.", "Without the coupling, neither edge is a threefold level that lies clear of the other bands, so no split-off energy is given.", "Spins at the valence edge: the band's two branches lie 73 meV apart. The edge lies 0.090 Å⁻¹ from Γ, where time reversal makes them meet, and 20 meV higher than the band there. Near Γ they part by 2αk, with a linear coefficient α of 0.52 eV Å along [1 0 0], 0.08 along [0 1 0], and next to nothing at right angles to both. The spins keep mostly to one axis, along [0 1 0]. Their component along it makes up 99% of their squared length, with each direction of k weighted by its splitting squared. By the same measure, Rashba's pattern makes up 58%.", "Spins at the conduction edge: the band's two branches lie within 1 meV of each other. Near the zone-boundary point k = (0, 0.5, 0) they part by 2αk, with a linear coefficient α of 0.11 eV Å along [1 0 0], 0.05 along [0 1 0], and next to nothing at right angles to both. The spins turn the opposite way to k as k goes round the point, in Dresselhaus's pattern. Their component along any one axis makes up at most 82% of their squared length, with each direction of k weighted by its splitting squared. By the same measure, Rashba's pattern makes up 12%."]}, "run_times": {"this_calculation": ["r²SCAN single point, 2 runs (16 atoms): 19 s (24 k-points) and 53 s (80 k-points) on 4 vCPUs (AMD EPYC).", "r²SCAN single point with band energies (16 atoms, 24 k-points, bands at 44 k-points): 22 s on 16 vCPUs (Intel Xeon).", "r²SCAN single point with band energies, 2 runs (16 atoms, 24 k-points): 22 s (bands at 7 k-points) and 26 s (bands at 8 k-points) on 4 vCPUs (AMD EPYC).", "r²SCAN+SOC single point with band energies (16 atoms, 24 k-points, with a search for the band edges over many further k-points): 1.9 min on 16 vCPUs (AMD EPYC).", "Together these used 44 vCPU-minutes."]}}